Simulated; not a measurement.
{"series": "Loss of NH2 from Sn(NH2)2Z2 as a radical, in the gas", "what_changes": "the ligand Z, which stays", "about": "These values are gathered from the members' own records, and the series may have further members that aren't given here. A pair of members is compared in the methods that have both. The methods disagree on it if two put it in opposite orders, each by more than any stated margin, and it's otherwise too close to tell if one is within that margin. Signs are counted likewise. A percentage is null where the mean size is within the margin. Agreement between methods doesn't show that they're right.", "quantities": [{"quantity": "the reaction's enthalpy at 298 K, in kJ/mol", "methods_and_checks": ["Single points, in Gaussian bases, on PBE0-D3(BJ) structures, with shared vibrational and spin–orbit terms. CCSD(T) is in a triple-zeta basis, with MP2's correction to quadruple zeta. A member may never have been made. The check that follows covers only the members that are marked as within it. On 36 measured main-group bond enthalpies (nearly all to H, halogens or alkyls, and none of them to Ga or In), ωB97M-V is off by a mean of 10 kJ/mol (3.1%), and passes the marks that were set beforehand."], "members": [{"member": "SnMe2(NH2)2 (Z = Me)", "ωB97M-V": 316.5, "PBE0-D3(BJ)": 302.9, "r²SCAN-D4": 289.4, "ωB97M(2)": 323.3, "CCSD(T)": 318.3}, {"member": "SnCl2(NH2)2 (Z = Cl)", "ωB97M-V": 300.8, "PBE0-D3(BJ)": 285.9, "r²SCAN-D4": 271.7, "ωB97M(2)": 309.4, "CCSD(T)": 303.7}, {"member": "Sn(NH2)2(NMe2)2 (Z = NMe2, dimethylamido)", "ωB97M-V": 299.9, "PBE0-D3(BJ)": 277.0, "r²SCAN-D4": 252.1, "ωB97M(2)": 304.1, "CCSD(T)": 299.0}], "agreement": {"margin": 4.0, "all methods": {"on_each_member's_sign": {"agree": 3, "disagree": 0}, "on_each_pair's_order": {"agree": 2, "disagree": 0, "too_close_to_tell": 1}}, "PBE0-D3(BJ) against ωB97M-V": {"on_each_member's_sign": {"agree": 3, "disagree": 0}, "on_each_pair's_order": {"agree": 2, "disagree": 0, "too_close_to_tell": 1}, "mean_difference": -17.1, "mean_absolute_difference_as_percent_of_the_mean_size": 5.6, "mean_absolute_difference_in_changes_between_members_as_percent_of_their_mean_size": 56.0}, "r²SCAN-D4 against ωB97M-V": {"on_each_member's_sign": {"agree": 3, "disagree": 0}, "on_each_pair's_order": {"agree": 2, "disagree": 0, "too_close_to_tell": 1}, "mean_difference": -34.7, "mean_absolute_difference_as_percent_of_the_mean_size": 11.3, "mean_absolute_difference_in_changes_between_members_as_percent_of_their_mean_size": 124.7}, "ωB97M(2) against ωB97M-V": {"on_each_member's_sign": {"agree": 3, "disagree": 0}, "on_each_pair's_order": {"agree": 2, "disagree": 0, "too_close_to_tell": 1}, "mean_difference": 6.53, "mean_absolute_difference_as_percent_of_the_mean_size": 2.1, "mean_absolute_difference_in_changes_between_members_as_percent_of_their_mean_size": 26.5}, "CCSD(T) against ωB97M-V": {"on_each_member's_sign": {"agree": 3, "disagree": 0}, "on_each_pair's_order": {"agree": 2, "disagree": 0, "too_close_to_tell": 1}, "mean_difference": 1.27, "mean_absolute_difference_as_percent_of_the_mean_size": 0.6, "mean_absolute_difference_in_changes_between_members_as_percent_of_their_mean_size": 22.9}}}, {"quantity": "the length of the bond that breaks, in Å", "methods_and_checks": ["Relaxed in PBE0-D3(BJ), in the DFT code. On 33 measured gas-phase bond lengths, PBE0-D3(BJ) is off by a mean of 0.009 Å (0.5%), and passes the marks that were set beforehand."], "members": [{"member": "SnMe2(NH2)2 (Z = Me)", "PBE0-D3(BJ)": 2.045}, {"member": "SnCl2(NH2)2 (Z = Cl)", "PBE0-D3(BJ)": 1.999}, {"member": "Sn(NH2)2(NMe2)2 (Z = NMe2, dimethylamido)", "PBE0-D3(BJ)": 2.028}]}]}